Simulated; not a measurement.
{"formula": "SrCaSi", "space_group": "Pnma", "property": "point defect", "of": {"defect": "interstitial Sr"}, "method": {"name": "r²SCAN supercell at one k-point, searched from several starting structures in PBEsol, corrected for its size, and set against HSE06's band edges", "program": "VASP 6.6.1, with our DFT code for the band edges and the permittivity, and pydefect 0.10.1 for the correction", "known_error": "This sort of defect wasn't checked systematically, but donors' levels deeper than 0.1 eV were 0.4 eV from measured ones on average, and anion vacancies' 0.6 eV; formation energies were 0.5 eV off for Schottky and Frenkel pairs, nearly all in halides, and a like calculation of neutral oxygen vacancies was 0.8 eV off."}, "notes": ["Charges from +2 to 0 were calculated, in a supercell of 48 atoms whose images lie 12.2 Å apart. There, at one mean-value k-point, away from Γ, VASP relaxed 17 defect structures with PBEsol, and then, with r²SCAN, the best at each charge that the defect held. A relaxation stops, often at its first step in the second functional, once it is predicted to gain under 4 meV more in the first or 8 meV in the second, and that gain is counted. One that runs out of steps may have up to 50 meV left. The size correction (after Kumagai and Oba) uses a static permittivity of 23 to 26 by axis.", "Only its likeliest places were calculated, so a lower one may have been missed. Only the nearest neighbours are listed, so longer bonds may be left out."], "structure": {"cell": {"a": 8.098, "b": 4.933, "c": 9.097}, "sites": [["Sr", "4c", 0.0222, 0.25, 0.1794], ["Ca", "4c", 0.1475, 0.25, 0.5744], ["Si", "4c", 0.2681, 0.25, 0.895]], "relaxed_in": "r²SCAN", "starting_structure": "a measured one from the Crystallography Open Database"}, "values": {"host_band_gap_eV": 0.86, "stable_charges": [2, 1, 0], "further_charges_may_be_stable": true, "transition_levels": [{"charges": "+2/+1", "above_valence_band_eV": 0.83, "below_conduction_band_eV": 0.03, "kind": "shallow donor"}, {"charges": "+1/0", "above_valence_band_eV": 0.85, "below_conduction_band_eV": 0.01, "kind": "shallow donor"}], "formation_energy_with_fermi_level_at_valence_band_top_eV": {"+2": 1.33, "+1": 2.16, "0": 3.01}, "formation_energy_with_fermi_level_in_mid_gap_eV": 2.18, "growth_for_these_energies": {"favours_the_defect": "most", "chemical_potentials_from_elements_at_0_K_eV": {"Sr": 0.0}, "in_equilibrium_with": ["elemental Sr"]}, "opposite_growth": {"chemical_potentials_from_elements_at_0_K_eV": {"Sr": -0.42}, "in_equilibrium_with": ["solid CaSi from the Materials Project"], "adds_to_formation_energy_eV": 0.42}}, "ground_state": {"method": "r²SCAN", "program": "our DFT code", "energy_above_hull_meV_per_atom": 0, "magnetic_order": "none"}, "notes_on_the_results": {"notes": ["Aligned by the mean electrostatic potential, HSE06's valence-band top lies 0.15 eV below r²SCAN's, and its conduction-band bottom 0.01 eV above r²SCAN's, whose gap is 0.69 eV with the supercell's settings. Unless it is said below, a deep level stays put while those edges move, so its depth changes by that edge's shift.", "The level (+2/+1) is shallow: no deeper state of its electron was found by a search that began in PBEsol, and a hydrogen-like model with a calculated band mass of 0.28 free-electron masses binds it by roughly 0.026 eV. The level (+1/0) is shallow: no deeper state of its electron was found by a search that began in PBEsol, and a hydrogen-like model with a calculated band mass of 0.28 free-electron masses binds it by under 0.01 eV.", "At a charge of +2, it has 4 Si at 3.12 to 3.22 Å, 3 Ca at 3.67 to 3.77 Å and 3 Sr at 3.76 Å, and one Ca atom has moved 3.7 Å away from it.", "No run was made at a negative charge, since the search stops where PBEsol shows no level of the defect's own for more electrons, so such a state isn't ruled out. At charges of +2 and 0, four of the structures began with this Sr exchanged with a nearby Ca. Low-lying results were relaxed at neighbouring charges too. The promising ones were relaxed with r²SCAN too, and were to count only where they lay over 0.05 eV below the best other structure. In VASP's runs with r²SCAN, those led to a lower structure than the rest of the search did, by 0.20 eV at +2. At +2 this Sr has taken the place of one Ca, and lies 0.09 Å from that site. So the defect is there really Sr on Ca's site, with an interstitial Ca 3.67 Å away. At +2 that Ca has 1 Ca at 2.79 Å, 4 Si at 2.86 to 3.13 Å and 3 Sr at 3.04 to 3.18 Å. No barrier between the forms was calculated, so a higher one may persist, with other levels. With a shallow or a trapped carrier, the defect keeps the form that it has at the charge which binds that carrier. The distortions that might trap a carrier at +2 were sought only on the Sr and the atoms nearest it, which needn't include the displaced Ca. Once this Sr has the site of one Ca, and that atom lies about 4.0 Å away or more, the two are taken as separate defects, and aren't counted here. Those may together cost less.", "Where this defect's charge is +2, an atom has left its site, or a carrier lies some way off, so the defect has no clear centre. The size correction's point charge is then put at whichever of several places, among the defect's parts, makes the correction largest. One point charge describes so extended a defect only roughly, so that energy and its levels are less sure.", "The remaining notes are on the crystal's structure and ground state.", "At its size, the gap in r²SCAN is typically 20 to 40% too narrow, by our tests, and can be under half the real one."]}, "run_times": {"this_property": ["Our DFT code, r²SCAN single point (12 atoms, 45 k-points): 8 s on 4 vCPUs (AMD EPYC).", "Our DFT code, HSE06 single point with band energies (12 atoms, 54 k-points, bands at 3 k-points): 2.5 min on 16 vCPUs (AMD EPYC).", "Our DFT code, r²SCAN single point with band energies (12 atoms, 54 k-points, bands at 4 k-points): 9 s on 4 vCPUs (AMD EPYC).", "Our DFT code, r²SCAN DFPT Γ-point phonons, permittivity and Born charges with their ground state (12 atoms, 108 k-points, 500-point k-mesh for the density and further k-points of its own for the field's response): 2.3 min on 16 vCPUs (AMD EPYC).", "pydefect, finite-size charge corrections, 12 runs: 2 to 3 s each on 4 vCPUs, summing to 27 s.", "Its runs, timed or not, include those on the perfect crystal, and any on an element, but not those behind its hull of competing phases."]}}